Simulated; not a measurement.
{"formula": "ZnBeTe2", "space_group": "I-42d", "property": "large polarons", "method": {"name": "r²SCAN+rVV10, by Fröhlich's model and Feynman's solution of it, from the band masses, the Born charges and the vibrations at Γ, with the response to a field in r²SCAN", "program": "dft", "known_error": "In our tests on six simple semiconductors and halides, the electrons' coupling lay within 20% of the value that follows from measurements in five (listed by Devreese, arXiv:cond-mat/0004497) and was half of it in CuCl (whose measured phonon we took from memory), and holes, edges of d or f bands and compounds of Pb, Bi or Po weren't tested."}, "notes": ["Spin–orbit coupling is left out. Where an edge is made of the levels of Te, other than s levels, it can change that carrier's mass severalfold, and the other values change with the mass.", "Masses are in electron masses, at the polar phonons' energy from each band edge, and α is the Fröhlich coupling. The model leaves out short-range forces, which can trap a carrier whatever its α.", "Here k is in the reciprocal vectors of the cell that is given.", "The remaining notes are on the crystal's structure and ground state.", "The gap in r²SCAN+rVV10 is typically 20 to 30% too narrow, by our tests.", "With spin–orbit coupling a gap in r²SCAN+rVV10 is usually too narrow, so it needn't be nearer the real one than the gap without."], "values": {"electron_frohlich_coupling": 0.383, "electron_polaron_binding_meV": 13, "electron_polaron_mass_m_e": 0.38, "hole_frohlich_coupling": 0.434, "hole_polaron_binding_meV": 14, "hole_polaron_mass_m_e": 0.49, "mean_longitudinal_polar_phonon_meV": 33}, "structure": {"cell": {"a": 5.872, "c": 11.636}, "sites": [["Zn", "4a", 0, 0, 0], ["Be", "4b", 0, 0, 0.5], ["Te", "8d", 0.276, 0.25, 0.125]], "relaxed_in": "r²SCAN+rVV10", "starting_structure": "a calculated one from the Alexandria database"}, "ground_state": {"method": "r²SCAN+rVV10", "program": "dft", "energy_above_hull_meV_per_atom": 6, "magnetic_order": "none"}, "notes_on_the_results": {"notes": ["ε∞ is 7.39 and ε₀ is 9.37, and 1/ε∞ − 1/ε₀, as a mean over directions, is 0.0286. The longitudinal polar modes that screen most lie between 13 and 58 meV. One mean stands for them only roughly.", "Electrons, at a point near k = (0, 0, 0.4): the conductivity mass is 0.36, and α uses ⟨√m⟩² = 0.39. Summed over the polar modes, α is 0.38, and with a mean phonon of 33 meV the length √(ħ/2mω) is 17.2 Å. The polaron is bound by 12.5 meV, and its mass is 0.38. With the band's anisotropy, the coupling adds to the polaron's mass, to first order, as α = 0.44 would in a round band. By direction and band, the masses run from about 0.25 to 1.4 or more, so one mass stands for them only roughly.", "Holes, at Γ: the conductivity mass is 0.45, and α uses ⟨√m⟩² = 0.51, over 3 bands. Summed over the polar modes, α is 0.43, and with a mean phonon of 33 meV the length √(ħ/2mω) is 15.1 Å. The polaron is bound by 14.2 meV, and its mass is 0.49. By direction and band, the masses run from about 0.12 to 2.4 or more, so one mass stands for them only roughly.", "Each band within 0.12 eV of an edge is calculated out to 0.4 Å⁻¹ from it, and interpolated smoothly between the calculated directions. The conductivity mass is from the carriers' mean squared speed in those bands, by Boltzmann's weights. Their kT is set to two fifths of the phonons' energy, so that a parabolic band's current would be carried at that energy.", "For the coupling and the range of masses, a band is taken as a parabola in each direction, which understates α and the polaron's mass where it flattens further out. Where it doesn't reach the phonons' energy, the parabola is fitted where it comes nearest to that, and is rough. In the coupling, a split-off band counts by its Boltzmann factor at 300 K, or is left out if it's over 0.04 eV away and flat in some direction. A polaron's mass is the conductivity mass times the factor that Feynman's whole solution gives for the ellipsoid that best fits its band."]}, "run_times": {"this_property": ["r²SCAN+rVV10 finite-difference Γ-point phonons with their ground state (8 atoms, 75 k-points): 35 s on 16 vCPUs (AMD EPYC).", "r²SCAN DFPT permittivity and Born charges with their ground state (8 atoms, 75 k-points, 7×7×7 k-mesh for the density and further k-points of its own for the field's response): 83 s on 4 vCPUs (AMD EPYC).", "r²SCAN+rVV10 single point with band energies, 2 runs (8 atoms, 75 k-points, bands at 49 k-points): 17 s each on 4 vCPUs (AMD EPYC).", "r²SCAN+rVV10 single point with band energies (8 atoms, 75 k-points, bands at 169 k-points): 47 s on 4 vCPUs (Intel Xeon).", "Together these used 20 vCPU-minutes."]}}